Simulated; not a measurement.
{"formula": "LuCuO3", "space_group": "Pnma", "property": "large polarons", "method": {"name": "r²SCAN, by Fröhlich's model and Feynman's solution of it, from the band masses, the Born charges and the vibrations at Γ", "program": "dft", "known_error": "In our tests on six simple semiconductors and halides, the electrons' coupling lay within 20% of the value that follows from measurements in five (listed by Devreese, arXiv:cond-mat/0004497) and was half of it in CuCl (whose measured phonon we took from memory), and holes, edges of d or f bands and compounds of Pb, Bi or Po weren't tested."}, "notes": ["Masses are in electron masses, at the polar phonons' energy from each band edge, and α is the Fröhlich coupling. The model leaves out short-range forces, which can trap a carrier whatever its α.", "Here k is in the reciprocal vectors of the cell that is given."], "caution": "Some of these results are doubtful; see the notes after them.", "structure": {"cell": {"a": 6.124, "b": 6.878, "c": 5.133}, "sites": [["Lu", "4c", 0.1036, 0.25, 0.4763], ["Cu", "4a", 0, 0, 0], ["O", "4c", 0.4499, 0.25, 0.6274], ["O", "8d", 0.1544, 0.5522, 0.7026]], "relaxed_in": "r²SCAN", "starting_structure": "a calculated one from the Open Quantum Materials Database"}, "values": {"electron_frohlich_coupling": 0.897, "electron_polaron_binding_meV": 40, "electron_polaron_mass_m_e": 1.6, "hole_frohlich_coupling": null, "hole_polaron_binding_meV": null, "hole_polaron_mass_m_e": null, "mean_longitudinal_polar_phonon_meV": 44}, "ground_state": {"method": "r²SCAN", "program": "dft", "energy_above_hull_meV_per_atom": 47, "magnetic_order": "none"}, "notes_on_the_results": {"notes": ["ε∞ is 9.95 and ε₀ is 17.7, and 1/ε∞ − 1/ε₀, as a mean over directions, is 0.0438. The longitudinal polar modes that screen most lie between 24 and 82 meV. One mean stands for them only roughly.", "Electrons, at a point near k = (0, 0, 0.38): the conductivity mass is 1.3, and α uses ⟨√m⟩² = 1.3. Summed over the polar modes, α is 0.90, and with a mean phonon of 44 meV the length √(ħ/2mω) is 8.2 Å. The polaron is bound by 40.1 meV, and its mass is 1.6. By direction and band, the masses run from about 0.90 to 2.7 or more, so one mass stands for them only roughly.", "Holes, at the zone-boundary point k = (0.5, 0, 0.5): the conductivity mass is 2.9, and α uses ⟨√m⟩² = 3.0, over 2 bands. Summed over the polar modes, α is 1.38, and with a mean phonon of 44 meV the length √(ħ/2mω) is 5.4 Å. The polaron is bound by 62.1 meV, and its mass is 3.8. With the band's anisotropy, the coupling adds to the polaron's mass, to first order, as α = 1.53 would in a round band. By direction and band, the masses run from about 1.9 to 15 or more, so one mass stands for them only roughly. So heavy a carrier, with so short a length, may really be a small polaron, which this model doesn't describe. None of these numbers for the holes counts as a value, since in r²SCAN another valley at a point near k = (0.07, 0, 0.21), or a flat stretch of the band, lies within 0.05 eV of their edge, and the model leaves that out.", "Each band within 0.12 eV of an edge is calculated out to 0.4 Å⁻¹ from it, and interpolated smoothly between the calculated directions. The conductivity mass is from the carriers' mean squared speed in those bands, by Boltzmann's weights. Their kT is set to two fifths of the phonons' energy, so that a parabolic band's current would be carried at that energy.", "For the coupling and the range of masses, a band is taken as a parabola in each direction, which understates α and the polaron's mass where it flattens further out. Where it doesn't reach the phonons' energy, the parabola is fitted where it comes nearest to that, and is rough. In the coupling, a split-off band counts by its Boltzmann factor at 300 K, or is left out if it's over 0.04 eV away and flat in some direction. A polaron's mass is the conductivity mass times the factor that Feynman's whole solution gives for the ellipsoid that best fits its band.", "With so narrow a calculated gap, ε∞ and a light band's mass can be far off, and the polarons' values with them.", "The remaining notes are on the crystal's structure and ground state.", "Learned potentials relaxed some other structures of this formula and put them higher, and DFT didn't calculate them, so one may still be lower.", "In r²SCAN, a gap as narrow as this crystal's is often half the real one, or less."]}, "run_times": {"this_property": ["r²SCAN DFPT Γ-point phonons, permittivity and Born charges with their ground state (20 atoms, 180 k-points, further k-points of its own for the field's response): 3.6 min on 16 vCPUs (AMD EPYC).", "r²SCAN single point with band energies, 2 runs (20 atoms, 120 k-points): 13 s (bands at 56 k-points) and 15 s (bands at 105 k-points) on 16 vCPUs (AMD EPYC).", "r²SCAN single point with band energies, 2 runs (20 atoms, 120 k-points, bands at 10 k-points): 18 to 19 s each on 4 vCPUs (AMD EPYC).", "Together these used 68 vCPU-minutes."]}}